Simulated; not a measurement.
{"material": "Co(0001) on TiO₂(110) (brookite structure)", "family": "metal films on oxides and halides", "design": {"metal": "Co(0001)", "substrate": "brookite-TiO2(110)"}, "interface": "Co(0001) on TiO₂(110) (brookite structure)", "metal_structure": "hcp", "model": "A clean film on a clean face, at 0 K. It is strained to a common cell with at least six of its atoms to a layer, and never to a smaller one or a multiple of that, even where the two lattices match, so it usually meets the face at many different sites. The work of adhesion is the work to part them, or twice the metal's surface energy if that is less. The contact angle follows from it by the Young–Dupré equation.", "method": "r²SCAN+rVV10 with PAW at 450 eV, in the DFT code. The learned potential PET-MAD searched for the face's reconstruction and the film's placing, and DFT relaxed the lowest that it found, with the ceramic's lower half held and the film's outer layers rigid. There is no dipole correction. Each material's crystal and surface energy, and an insulator's band edges, were calculated once beforehand, and aren't among this design's timed runs.", "check_against_measurements": {"summary": "The work of adhesion was compared with published wetting, mostly read at second hand (Harding 1970, Ogino 1973, Li 1992, Gladkikh 2015, and others). Nearly all is of liquid drops, whose works were divided by 0.78, the median ratio of the liquids' measured tensions to the calculated surface energies. On 46 pairs, changes were 0.73 J/m² off, against 0.84 for predicting none, but changes of substrate alone were no better than predicting none, and Fe, Co and Ni on silica came out about 1 J/m² too low. So the least change is supported only for a change of metal. A single contact angle, fitted to all pairs, does better, at 0.60. Pairs that reacted in the laboratory were left out, though some are allowed here, such as Ti on MgO. The angle was not scored, and the height and the barrier are unchecked. Three pairs that were found later, on Y₂O₃ and BaTiO₃, were missed by 0.4 to 0.6 J/m², and leave those figures nearly as they are. Only 16 of the listed crystals were compared, so the rest are unchecked, as are films of Sb, Bi and compounds.", "properties": {"work of adhesion": {"bar": "missed, with an error in a change of 0.73 J/m² where at most 0.45 was allowed, and 73% of signs right where 80% were needed", "least_change_taken_as_resolved": "0.8 J/m²"}}, "failed": {"a work of adhesion's change between two substrates": "an error in a change of 0.68 J/m², against a bar of 0.45 and 0.60 for predicting no change"}}, "known_limit": "The work to part is the strained film's, while the metal's surface energy is the unstrained one. The contact angle, the cap on the work of adhesion and any interface energy therefore mix the two, and may be biased where the strain changes the film's area by over 5%, as it does in this cell. The size of that bias wasn't calculated.", "warnings": ["A barrier below about 1 eV may be no barrier at all, since r²SCAN's Fermi level stops near its own conduction edge, which lies up to 0.8 eV below HSE06's.", "The pair was screened for reactions by a potential with no spin, which can miss this metal's.", "There is no Hubbard U, and no spin unless the metal is a magnet, so electrons that pass to the oxide's cations are poorly described."], "work_of_adhesion_J_per_m2": 1.12, "work_to_part_J_per_m2": 1.12, "work_to_part_before_sides_relax_J_per_m2": 2.09, "work_to_part_by_PET_MAD_J_per_m2": 1.23, "given_back_as_sides_relax_J_per_m2": {"film": 0.28, "ceramic": 0.69}, "contact_angle_degrees": 124, "metal_surface_energy_J_per_m2": 2.55, "ceramic_surface_energy_mean_of_both_faces_J_per_m2": 1.28, "first_layer_above_highest_ceramic_atom_angstrom": 1.54, "first_layer_to_nearest_ceramic_atom": {"Co–Ti": {"least_angstrom": 2.42, "mean_angstrom": 2.93, "film_atoms": 23, "film_atoms_near_the_least": 7, "near_means_within_angstrom": 0.35}, "Co–O": {"least_angstrom": 1.92, "mean_angstrom": 2.27, "film_atoms": 23, "film_atoms_near_the_least": 17, "near_means_within_angstrom": 0.35}}, "in_the_top_angstrom_of_a_cell_of_the_bare_face": "7 O and 2 Ti", "area_angstrom2": 114.3, "film_principal_strains": [0.0101, -0.0644], "angle_as_laid_between_film_shortest_in_plane_bond_and_face_shortest_repeat_degrees": 10.9, "k_mesh": [3, 3, 1], "electron_barrier_with_HSE06_edges_eV": 0.44, "ceramic_HSE06_gap_on_its_mesh_eV": 3.87, "barrier_range_over_the_middle_atoms_eV": 1.35, "barrier_definition": "The bulk's HSE06 conduction edge, lined up on the electrostatic potential at the slab's middle atoms, less the slab's r²SCAN+rVV10 Fermi level. The range is the span of those atoms' line-ups. That span is between single sites of a thin, relaxed slab, and isn't the mean's error. In 173 test designs the innermost atoms alone moved the mean by at most about 0.25 eV.", "bulk_HSE06_and_r2SCAN_edges_seconds_on_16_CPUs": 169, "crystals": ["TiO₂ is indexed in Pbca, with a = 5.121 Å, b = 9.170 Å, c = 5.443 Å, as DFT relaxed it. It started from the Crystallography Open Database's entry 9009087, which PET-MAD relaxed first."], "structure_relaxed_by_PET_MAD": {"cell_angstrom": [[-10.503, 0.0, 0.0], [0.0, -10.887, 0.0], [0.0, 0.0, 26.358]], "elements": ["Ti", "Ti", "O", "O", "O", "O", "O", "O", "Ti", "Ti", "O", "O", "O", "O", "Ti", "Ti", "O", "O", "O", "O", "O", "O", "Ti", "Ti", "Ti", "Ti", "O", "O", "O", "O", "O", "O", "Ti", "Ti", "O", "O", "O", "O", "Ti", "Ti", "O", "O", "O", "O", "O", "O", "Ti", "Ti", "Ti", "Ti", "O", "O", "O", "O", "O", "O", "Ti", "Ti", "O", "O", "O", "O", "Ti", "Ti", "O", "O", "O", "O", "O", "O", "Ti", "Ti", "Ti", "Ti", "O", "O", "O", "O", "O", "O", "Ti", "Ti", "O", "O", "O", "O", "Ti", "Ti", "O", "O", "O", "O", "O", "O", "Ti", "Ti", "Co", "Co", "Co", "Co", "Co", "Co", "Co", "Co", "Co", "Co", "Co", "Co", "Co", "Co", "Co", "Co", "Co", "Co", "Co", "Co", "Co", "Co", "Co", "Co", "Co", "Co", "Co", "Co", "Co", "Co", "Co", "Co", "Co", "Co", "Co", "Co", "Co", "Co", "Co", "Co", "Co", "Co", "Co", "Co", "Co", "Co", "Co", "Co", "Co", "Co", "Co", "Co", "Co", "Co", "Co", "Co", "Co", "Co", "Co", "Co", "Co", "Co", "Co", "Co", "Co", "Co", "Co", "Co", "Co", "Co", "Co", "Co", "Co", "Co", "Co", "Co", "Co", "Co", "Co", "Co", "Co", "Co", "Co", "Co", "Co", "Co", "Co", "Co", "Co", "Co", "Co", "Co"], "positions_angstrom": [[-10.172, -2.508, 6.616], [-10.172, -7.952, 6.616], [-6.05, -3.469, 5.5], [-6.05, -8.912, 5.5], [-0.985, -1.722, 5.784], [-0.985, -7.165, 5.784], [-8.752, -1.13, 5.97], [-8.752, -6.573, 5.97], [-4.798, -4.647, 6.253], [-4.798, -10.09, 6.253], [-8.629, -3.579, 6.11], [-8.629, -9.022, 6.11], [-3.241, -0.242, 6.058], [-3.241, -5.685, 6.058], [-7.122, -2.26, 6.277], [-7.122, -7.703, 6.277], [-3.63, -3.197, 6.528], [-3.63, -8.641, 6.528], [-0.433, -4.45, 6.458], [-0.433, -9.893, 6.458], [-6.075, -0.734, 6.454], [-6.075, -6.177, 6.454], [-1.69, -0.36, 6.922], [-1.69, -5.804, 6.922], [-9.16, -5.135, 7.065], [-9.16, -10.578, 7.065], [-5.045, -4.544, 8.089], [-5.045, -9.988, 8.089], [-10.273, -1.01, 7.96], [-10.273, -6.454, 7.96], [-7.306, -2.22, 8.161], [-7.306, -7.663, 8.161], [-3.476, -3.119, 8.275], [-3.476, -8.562, 8.275], [-7.833, -4.935, 8.415], [-7.833, -10.378, 8.415], [-1.94, -2.015, 8.383], [-1.94, -7.458, 8.383], [-6.151, -0.538, 8.569], [-6.151, -5.982, 8.569], [-2.271, -4.778, 8.569], [-2.271, -10.222, 8.569], [-9.879, -3.437, 8.496], [-9.879, -8.88, 8.496], [-4.76, -1.816, 8.73], [-4.76, -7.26, 8.73], [-0.387, -2.206, 9.452], [-0.387, -7.649, 9.452], [-8.133, -3.238, 9.537], [-8.133, -8.681, 9.537], [-3.733, -3.507, 10.329], [-3.724, -8.986, 10.351], [-9.103, -1.985, 10.582], [-9.012, -7.331, 10.448], [-6.237, -0.498, 10.401], [-6.11, -5.951, 10.42], [-2.316, -4.888, 10.41], [-2.277, -10.295, 10.399], [-6.502, -3.266, 10.566], [-6.666, -8.472, 10.85], [-0.679, -0.533, 10.598], [-0.665, -6.027, 10.607], [-4.876, -2.13, 10.686], [-4.877, -7.601, 10.796], [-1.074, -3.302, 10.794], [-1.032, -8.79, 10.857], [-8.644, -4.487, 10.969], [-8.608, -9.888, 11.164], [-3.456, -0.793, 10.964], [-3.469, -6.296, 10.895], [-9.736, -0.313, 11.794], [-9.712, -5.906, 11.717], [-6.601, -4.783, 11.844], [-6.631, -10.956, 12.224], [-2.359, -4.72, 12.336], [-2.324, -10.112, 12.728], [-8.181, -1.129, 12.804], [-7.692, -6.21, 12.656], [-5.449, -1.586, 12.472], [-5.015, -7.277, 12.681], [-1.449, -3.231, 12.884], [-1.062, -8.698, 12.922], [-5.109, -4.58, 12.826], [-5.132, -9.976, 12.843], [-10.495, -1.984, 12.921], [-9.81, -7.58, 12.821], [-3.799, -0.436, 12.917], [-3.671, -5.957, 12.92], [-10.161, -4.569, 12.953], [-10.23, -10.249, 13.331], [-7.457, -3.607, 13.122], [-7.502, -9.544, 13.486], [-2.955, -2.207, 13.349], [-2.122, -7.185, 13.296], [-8.989, -3.033, 12.369], [-7.96, -8.093, 12.356], [-9.446, -7.37, 14.733], [-11.201, -8.746, 15.228], [-10.776, -11.087, 14.997], [-10.296, -13.389, 14.799], [-9.869, -15.84, 14.822], [-13.464, -7.848, 14.938], [-12.981, -10.177, 14.732], [-12.556, -12.558, 14.979], [-12.071, -14.964, 15.124], [-11.689, -6.42, 14.909], [-15.264, -9.38, 14.677], [-14.811, -11.596, 15.218], [-14.315, -13.997, 14.922], [-13.902, -16.359, 15.174], [-17.573, -8.375, 14.901], [-17.077, -10.718, 15.067], [-16.534, -13.067, 14.92], [-16.06, -15.494, 14.747], [-15.723, -7.028, 14.661], [-8.92, -9.787, 14.776], [-18.804, -12.175, 14.796], [-18.373, -14.536, 14.902], [-18.019, -16.935, 14.674], [-10.235, -6.348, 16.788], [-12.116, -7.738, 16.986], [-11.621, -10.14, 16.957], [-11.151, -12.485, 16.856], [-10.646, -14.85, 16.897], [-14.393, -6.838, 16.923], [-13.926, -9.204, 16.763], [-13.399, -11.542, 16.96], [-12.991, -13.921, 16.953], [-12.486, -16.306, 16.983], [-16.183, -8.225, 16.78], [-15.767, -10.555, 16.977], [-15.28, -12.99, 16.949], [-14.872, -15.286, 16.902], [-18.469, -7.251, 16.776], [-18.042, -9.631, 16.91], [-17.551, -12.042, 16.866], [-17.095, -14.405, 16.843], [-16.634, -16.769, 16.692], [-9.713, -8.724, 16.925], [-9.301, -11.1, 16.857], [-8.862, -13.442, 16.799], [-18.914, -15.822, 16.784], [-9.337, -7.406, 18.854], [-11.163, -8.826, 18.854], [-10.707, -11.193, 18.854], [-10.25, -13.56, 18.854], [-9.793, -15.926, 18.854], [-13.446, -7.88, 18.854], [-12.99, -10.246, 18.854], [-12.533, -12.613, 18.854], [-12.077, -14.98, 18.854], [-11.62, -6.46, 18.854], [-15.273, -9.3, 18.854], [-14.816, -11.666, 18.854], [-14.36, -14.033, 18.854], [-13.903, -16.4, 18.854], [-17.556, -8.353, 18.854], [-17.1, -10.72, 18.854], [-16.643, -13.086, 18.854], [-16.186, -15.453, 18.854], [-15.73, -6.933, 18.854], [-8.88, -9.773, 18.854], [-18.926, -12.14, 18.854], [-18.47, -14.506, 18.854], [-18.013, -16.873, 18.854], [-10.25, -6.302, 20.858], [-12.077, -7.722, 20.858], [-11.62, -10.088, 20.858], [-11.163, -12.455, 20.858], [-10.707, -14.822, 20.858], [-14.36, -6.775, 20.858], [-13.903, -9.142, 20.858], [-13.446, -11.508, 20.858], [-12.99, -13.875, 20.858], [-12.533, -16.242, 20.858], [-16.186, -8.195, 20.858], [-15.73, -10.562, 20.858], [-15.273, -12.928, 20.858], [-14.816, -15.295, 20.858], [-18.47, -7.248, 20.858], [-18.013, -9.615, 20.858], [-17.556, -11.982, 20.858], [-17.1, -14.348, 20.858], [-16.643, -16.715, 20.858], [-9.793, -8.668, 20.858], [-9.337, -11.035, 20.858], [-8.88, -13.402, 20.858], [-18.926, -15.768, 20.858]]}, "structure_relaxed_by_DFT": {"cell_angstrom": [[-10.503, 0.0, 0.0], [0.0, -10.887, 0.0], [0.0, 0.0, 26.358]], "elements": ["Ti", "Ti", "O", "O", "O", "O", "O", "O", "Ti", "Ti", "O", "O", "O", "O", "Ti", "Ti", "O", "O", "O", "O", "O", "O", "Ti", "Ti", "Ti", "Ti", "O", "O", "O", "O", "O", "O", "Ti", "Ti", "O", "O", "O", "O", "Ti", "Ti", "O", "O", "O", "O", "O", "O", "Ti", "Ti", "Ti", "Ti", "O", "O", "O", "O", "O", "O", "Ti", "Ti", "O", "O", "O", "O", "Ti", "Ti", "O", "O", "O", "O", "O", "O", "Ti", "Ti", "Ti", "Ti", "O", "O", "O", "O", "O", "O", "Ti", "Ti", "O", "O", "O", "O", "Ti", "Ti", "O", "O", "O", "O", "O", "O", "Ti", "Ti", "Co", "Co", "Co", "Co", "Co", "Co", "Co", "Co", "Co", "Co", "Co", "Co", "Co", "Co", "Co", "Co", "Co", "Co", "Co", "Co", "Co", "Co", "Co", "Co", "Co", "Co", "Co", "Co", "Co", "Co", "Co", "Co", "Co", "Co", "Co", "Co", "Co", "Co", "Co", "Co", "Co", "Co", "Co", "Co", "Co", "Co", "Co", "Co", "Co", "Co", "Co", "Co", "Co", "Co", "Co", "Co", "Co", "Co", "Co", "Co", "Co", "Co", "Co", "Co", "Co", "Co", "Co", "Co", "Co", "Co", "Co", "Co", "Co", "Co", "Co", "Co", "Co", "Co", "Co", "Co", "Co", "Co", "Co", "Co", "Co", "Co", "Co", "Co", "Co", "Co", "Co", "Co"], "positions_angstrom": [[-10.172, -2.508, 6.616], [-10.172, -7.952, 6.616], [-6.05, -3.469, 5.5], [-6.05, -8.912, 5.5], [-0.985, -1.722, 5.784], [-0.985, -7.165, 5.784], [-8.752, -1.13, 5.97], [-8.752, -6.573, 5.97], [-4.798, -4.647, 6.253], [-4.798, -10.09, 6.253], [-8.629, -3.579, 6.11], [-8.629, -9.022, 6.11], [-3.241, -0.242, 6.058], [-3.241, -5.685, 6.058], [-7.122, -2.26, 6.277], [-7.122, -7.703, 6.277], [-3.63, -3.197, 6.528], [-3.63, -8.641, 6.528], [-0.433, -4.45, 6.458], [-0.433, -9.893, 6.458], [-6.075, -0.734, 6.454], [-6.075, -6.177, 6.454], [-1.69, -0.36, 6.922], [-1.69, -5.804, 6.922], [-9.16, -5.135, 7.065], [-9.16, -10.578, 7.065], [-5.045, -4.544, 8.089], [-5.045, -9.988, 8.089], [-10.273, -1.01, 7.96], [-10.273, -6.454, 7.96], [-7.306, -2.22, 8.161], [-7.306, -7.663, 8.161], [-3.476, -3.119, 8.275], [-3.476, -8.562, 8.275], [-7.833, -4.935, 8.415], [-7.833, -10.378, 8.415], [-1.94, -2.015, 8.383], [-1.94, -7.458, 8.383], [-6.151, -0.538, 8.569], [-6.151, -5.982, 8.569], [-2.271, -4.778, 8.569], [-2.271, -10.222, 8.569], [-9.879, -3.437, 8.496], [-9.879, -8.88, 8.496], [-4.76, -1.816, 8.73], [-4.76, -7.26, 8.73], [-0.387, -2.206, 9.452], [-0.387, -7.649, 9.452], [-8.133, -3.238, 9.537], [-8.133, -8.681, 9.537], [-3.72, -3.508, 10.328], [-3.711, -8.972, 10.34], [-9.113, -1.975, 10.558], [-9.042, -7.328, 10.4], [-6.267, -0.495, 10.389], [-6.092, -5.924, 10.405], [-2.312, -4.892, 10.425], [-2.306, -10.303, 10.422], [-6.499, -3.254, 10.554], [-6.68, -8.417, 10.827], [-0.688, -0.52, 10.578], [-0.667, -6.01, 10.605], [-4.883, -2.144, 10.689], [-4.864, -7.585, 10.821], [-1.069, -3.286, 10.786], [-1.028, -8.766, 10.841], [-8.646, -4.467, 10.957], [-8.593, -9.879, 11.138], [-3.486, -0.787, 10.934], [-3.478, -6.282, 10.889], [-9.759, -0.308, 11.793], [-9.695, -5.886, 11.72], [-6.614, -4.788, 11.849], [-6.656, -10.979, 12.194], [-2.359, -4.715, 12.352], [-2.363, -10.082, 12.657], [-8.194, -1.121, 12.776], [-7.708, -6.234, 12.572], [-5.454, -1.594, 12.459], [-4.969, -7.327, 12.682], [-1.446, -3.228, 12.908], [-1.083, -8.681, 12.854], [-5.11, -4.622, 12.805], [-5.153, -10.005, 12.735], [-10.496, -1.965, 12.915], [-9.839, -7.564, 12.78], [-3.799, -0.455, 12.903], [-3.66, -5.958, 12.95], [-10.16, -4.547, 12.928], [-10.264, -10.195, 13.236], [-7.48, -3.606, 13.122], [-7.493, -9.517, 13.45], [-2.889, -2.149, 13.271], [-2.142, -7.213, 13.258], [-8.986, -3.01, 12.34], [-7.999, -8.13, 12.311], [-9.461, -7.347, 14.785], [-11.185, -8.692, 15.358], [-10.752, -11.067, 15.016], [-10.293, -13.41, 14.955], [-9.884, -15.801, 14.95], [-13.493, -7.831, 15.066], [-12.943, -10.149, 14.719], [-12.593, -12.485, 15.111], [-12.096, -14.925, 15.239], [-11.76, -6.346, 14.939], [-15.299, -9.314, 14.519], [-14.83, -11.484, 15.324], [-14.331, -13.932, 14.965], [-13.96, -16.288, 15.292], [-17.609, -8.302, 15.012], [-17.104, -10.607, 15.252], [-16.563, -12.993, 15.07], [-16.104, -15.46, 14.886], [-15.701, -7.009, 14.821], [-8.941, -9.732, 14.917], [-18.829, -12.129, 14.888], [-18.392, -14.514, 15.001], [-18.054, -16.9, 14.795], [-10.304, -6.448, 16.882], [-12.187, -7.824, 17.158], [-11.648, -10.231, 17.067], [-11.162, -12.604, 17.024], [-10.673, -14.945, 17.07], [-14.438, -6.896, 17.059], [-13.942, -9.314, 16.824], [-13.427, -11.614, 17.132], [-13.058, -13.986, 17.094], [-12.535, -16.373, 17.128], [-16.193, -8.337, 16.882], [-15.779, -10.63, 17.198], [-15.296, -13.032, 17.057], [-14.909, -15.375, 17.139], [-18.529, -7.334, 16.965], [-18.077, -9.682, 17.124], [-17.585, -12.096, 17.042], [-17.119, -14.471, 16.983], [-16.675, -16.847, 16.823], [-9.775, -8.797, 17.114], [-9.332, -11.168, 16.91], [-8.878, -13.517, 16.95], [-18.95, -15.906, 16.924], [-9.37, -7.384, 19.117], [-11.197, -8.804, 19.117], [-10.74, -11.171, 19.117], [-10.284, -13.538, 19.117], [-9.827, -15.904, 19.117], [-13.48, -7.857, 19.117], [-13.024, -10.224, 19.117], [-12.567, -12.591, 19.117], [-12.11, -14.958, 19.117], [-11.654, -6.437, 19.117], [-15.307, -9.277, 19.117], [-14.85, -11.644, 19.117], [-14.394, -14.011, 19.117], [-13.937, -16.378, 19.117], [-17.59, -8.331, 19.117], [-17.134, -10.698, 19.117], [-16.677, -13.064, 19.117], [-16.22, -15.431, 19.117], [-15.764, -6.911, 19.117], [-8.914, -9.751, 19.117], [-18.96, -12.118, 19.117], [-18.503, -14.484, 19.117], [-18.047, -16.851, 19.117], [-10.284, -6.28, 21.12], [-12.11, -7.7, 21.12], [-11.654, -10.066, 21.12], [-11.197, -12.433, 21.12], [-10.74, -14.8, 21.12], [-14.394, -6.753, 21.12], [-13.937, -9.12, 21.12], [-13.48, -11.486, 21.12], [-13.024, -13.853, 21.12], [-12.567, -16.22, 21.12], [-16.22, -8.173, 21.12], [-15.764, -10.54, 21.12], [-15.307, -12.906, 21.12], [-14.85, -15.273, 21.12], [-18.503, -7.226, 21.12], [-18.047, -9.593, 21.12], [-17.59, -11.96, 21.12], [-17.134, -14.326, 21.12], [-16.677, -16.693, 21.12], [-9.827, -8.646, 21.12], [-9.37, -11.013, 21.12], [-8.914, -13.38, 21.12], [-18.96, -15.746, 21.12]]}, "notes_on_the_results": {"warnings": ["Relaxed from where they part, the two sides would give 1.18 J/m². The work to part is less, since a side lies lower when it's relaxed as it was first made."]}, "run_times": ["search of a film's placings with PET-MAD (188 atoms): 295 s on 16 vCPUs (Intel Xeon).", "r²SCAN+rVV10 relaxation of a slab (188 atoms): 1,885 s on 60 vCPUs (AMD EPYC).", "r²SCAN+rVV10 relaxation of a slab, 4 runs (92 to 96 atoms): 166 to 5,017 s each on 16 vCPUs (AMD EPYC, Intel Xeon).", "r²SCAN+rVV10 levels of a slab (188 atoms): 254 s on 60 vCPUs (AMD EPYC)."]}